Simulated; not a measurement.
{"formula": "Ag2FeAlO4", "space_group": "P-3m1", "property": "magnetocrystalline anisotropy and orbital moments", "method": {"name": "r²SCAN with spin–orbit coupling, in the projected form, by second variation", "program": "dft", "known_error": "On insulators with first-row d³ or high-spin d⁵ ions in our tests, it missed the measured anisotropy by up to 0.35 meV per magnetic atom. On eight of those in the DFT code, second variation missed by up to 0.13 meV, which was half of that crystal's measured value, and gave the wrong sign for one with a tiny anisotropy. r²SCAN has no unique form for spins that can tilt. On 60 random magnets with small cells, in the DFT code but with older PAW data and coarser k-meshes, the spin–orbit part in its multicollinear form, which we trust less, differed from the projected form's by a median of 21%, and had the other sign for 6. In the projected form, second variation came within 10% of self-consistent runs for 56 of the 58 of those that had both."}, "notes": ["These values belong to the calculated collinear order, which may well not be the real one, and another order would have others.", "The anisotropy is for 0 K, and includes the dipolar energy. We haven't tested the orbital moments against measurements.", "An element's sites are numbered as they come in the structure.", "The remaining notes are on the crystal's structure and ground state.", "In our tests on oxides, the gap in r²SCAN with a U missed measured ones by 0.5 eV on average, and was about as often too wide as too narrow.", "r²SCAN+U can choose the wrong magnetic order, or give one to a crystal that really has none."], "values": {"anisotropy_constant_MJ_per_m3": 0.23, "anisotropy_energy_meV_per_magnetic_atom": 0.14, "easy_axis": "[−0.18 −0.35 1]", "hard_axis": "[0.50 1 0.02]", "direction_is_clear_of_the_known_error": false, "orbital_moments_μB": {"spins along [−0.18 −0.35 1]": {"Fe": 0.019}, "spins along a": {"Fe": 0.014}}}, "structure": {"cell": {"a": 2.955, "c": 12.394}, "sites": [["Ag", "2d", "1/3", "2/3", 0.2543], ["Fe", "1a", 0, 0, 0], ["Al", "1b", 0, 0, 0.5], ["O", "2d", "1/3", "2/3", 0.0857], ["O", "2d", "1/3", "2/3", 0.4245]], "relaxed_in": "r²SCAN+U (U = 2.5 eV on Fe)", "starting_structure": "a calculated one from the Open Quantum Materials Database"}, "ground_state": {"method": "r²SCAN+U", "program": "dft", "energy_above_hull_meV_per_atom": 18, "magnetic_order": "antiferromagnetic"}, "notes_on_the_results": {"notes": ["In the calculated order, spins are opposed in 1/3 of the Fe–Fe pairs at 2.95 Å. The real crystal's pattern can be another.", "Spin–orbit coupling is added to the collinear state by second variation. In r²SCAN the spin moments within atomic spheres are Fe ±3.88; O1 ±0.30 and ±0.10 μB. This calculation leaves out the U, so its moments and gap differ from the ground state's. The magnetic atoms are taken to be those of Fe. Without spin–orbit coupling, and on a rough k-mesh, the gap is about 1.0 eV.", "The easiest direction comes out as [−0.18 −0.35 1]. Spins along a cost 0.136 meV per magnetic atom more, and along [0.50 1 0.02], the hardest, 0.314. The barrier between the first two is K = 0.233 MJ/m³. In our tests on insulators semilocal functionals have missed by as much as this K, so which direction is easiest is in some doubt. The order has less symmetry than the crystal, and this is for the domain whose spins are reversed by the shortest step along [110] and kept by that along a.", "In meV per magnetic atom, the energy along a less that along [−0.18 −0.35 1] is made of +0.263 from spin–orbit coupling in second variation and −0.127 from the dipolar fields between the atoms (without a sample's shape). Half the change in each element's spin–orbit energy is Ag +0.085, Fe +0.160, Al +0.000, O +0.019. That splits what two elements cause together equally between them, and would add up to the first part if second order were exact.", "Orbital moments are means over a site's atoms, projected on orthogonalised (Löwdin) atomic orbitals, in second variation, and positive where parallel to the atom's spin.", "The dipolar part is summed over the spin density of the run without spin–orbit coupling. It leaves out each atom's field on itself, taking an atom to be all the points that lie nearest to it. With touching spheres as the atoms, it would be −0.122 meV per magnetic atom, in place of −0.127.", "In its projected form, r²SCAN sees the spin density only along the direction that is being tested, so a tilt of the spins away from that direction has no exchange field.", "The finest k-mesh has 432 points, with a smearing of 0.05 eV. The directions are compared by their free energies at that smearing. The PAW data and the cutoff, of 594 eV, are the defaults of the DFT code."]}, "run_times": {"this_property": ["r²SCAN single point, 2 runs (32 atoms, spin-polarised): 15 s (30 k-points) and 21 s (54 k-points) on 8 vCPUs (Intel Xeon).", "NumPy and SciPy, dipolar sum over the spin density: 15 s on 8 vCPUs (Intel Xeon).", "r²SCAN single point with force-theorem magnetic anisotropy, continued from the converged state, 2 runs (32 atoms, 54 k-points, spin-polarised): 2.0 min and 7.7 min (432-point k-mesh for the non-self-consistent bands) on 8 vCPUs (Intel Xeon).", "Together these used 84 vCPU-minutes."]}}